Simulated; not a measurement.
{"formula": "RbRu(SO4)2", "space_group": "C2/m", "property": "magnetic ground state among collinear orders", "method": {"name": "r²SCAN", "program": "dft", "known_error": "On insulators without a U in our tests, it told rightly whether a magnet has a net moment or is an antiferromagnet in 124 of 135, missed measured ordered moments by 0.4 μB on average, and gave an order to 9 of 22 that really have none. Its competing phases and elements may have used any of our builds. Put on one zero, their energies agreed within 0.13 meV per atom in nine of ten, but about one magnetic run in fifty ended in another state."}, "notes": ["The moments are spins alone, and a site's is that within a sphere whose radius is about 0.4 of its atom's shortest bond. That holds only a third to three quarters of a 4d or 5d ion's spin."], "caution": "Some of these results are doubtful; see the notes after them.", "values": {"magnetic_order": "antiferromagnetic", "kind_of_order_is_decided_in_this_method": true, "net_moment_μB_per_formula_unit": 0.0, "site_moments_μB": {"Ru": [0.62, -0.62]}, "list_of_orders": [{"order": "the ground state's order (spins opposed in half of the Ru–Ru pairs at 4.82 Å and all at 8.22 Å)", "energy_meV_per_magnetic_atom": -18.1}, {"order": "spins opposed in half of the Ru–Ru pairs at 4.82 Å and none at 8.22 Å", "energy_meV_per_magnetic_atom": -18.1}, {"order": "spins opposed in all of the Ru–Ru pairs at 4.82 Å and all at 8.22 Å", "energy_meV_per_magnetic_atom": -0.9}, {"order": "spins opposed in all of the Ru–Ru pairs at 4.82 Å and none at 8.22 Å", "energy_meV_per_magnetic_atom": -0.8}, {"order": "parallel spins", "energy_meV_per_magnetic_atom": 0}]}, "structure": {"cell": {"a": 8.136, "b": 5.196, "c": 8.212, "beta": 95.64}, "sites": [["Rb", "2a", 0, 0, 0], ["Ru", "2c", 0, 0, 0.5], ["S", "4i", 0.3786, 0, 0.6893], ["O", "4i", 0.2538, 0, 0.5475], ["O", "4i", 0.317, 0, 0.8487], ["O", "8j", 0.0106, 0.2686, 0.3216]], "relaxed_in": "r²SCAN", "starting_structure": "a calculated one, made by putting other elements into a structure from the Materials Project or the Crystallography Open Database and relaxing it with the learned potential PET-OMat"}, "ground_state": {"method": "r²SCAN", "program": "dft", "energy_above_hull_meV_per_atom": 0}, "notes_on_the_results": {"notes": ["By their coarse meshes of k-points, the list's energies can be several meV off.", "Spins are opposed in half of the Ru–Ru pairs at 4.83 Å and in all at 5.20 Å. The spins form alternating (1 1 −1) layers, 3.9 Å apart.", "This is the lowest state found from seven collinear starts. The list's distances and energies, per Ru, are from rougher runs with fewer k-points, on the structure relaxed from parallel spins. With the two compared states relaxed and with the full k-points, this state lies 18.3 meV per Ru below parallel spins. The list leaves out further states, from 0.0 up.", "Without a U, the gap in r²SCAN of a compound with moments on an open d shell can be several times too narrow.", "The ground state leaves out spin–orbit coupling, which is strong on Ru, and can change or remove the moments, and with them the order and any gap."]}}